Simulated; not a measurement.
{"formula": "Sc4RuIr2Sn", "space_group": "R-3m", "property": "Mössbauer parameters", "of": {"nucleus": "99Ru"}, "method": {"name": "r²SCAN", "program": "dft", "known_error": "In our tests its isomer shifts missed 11 measured ones by 0.06 mm/s on average, of a range of 1.9."}, "notes": ["The parameters are for atoms at rest. Velocities are for the γ ray of 89.4 keV. The coupling is eQVzz, for the excited level's tabulated quadrupole moment Q of +231 mb (Stone, IAEA, INDC(NDS)-0833, 2021).", "The isomer shift is against Ru metal, from the density at the nucleus by a straight line that is fitted to the measured shifts of 11 sites. Four of those are complex ions, which we calculated in salts of our own choice. We haven't compared this nucleus's calculated couplings with measured ones.", "Spin–orbit coupling is left out, which can move the gradients at and beside Ir and Sn. In our tests it moved some heavy elements' by next to nothing, and Bi's in Bi₂Se₃ by over half."], "structure": {"cell": {"a": 4.633, "c": 22.948}, "sites": [["Sc", "6c", 0, 0, 0.1172], ["Sc", "6c", 0, 0, 0.37], ["Ru", "3a", 0, 0, 0], ["Ir", "6c", 0, 0, 0.2506], ["Sn", "3b", 0, 0, 0.5]], "relaxed_in": "r²SCAN", "starting_structure": "a calculated one from the Alexandria database"}, "values": {"sites": {"Ru": {"isomer_shift_mm_per_s": -0.22, "quadrupole_coupling_mm_per_s": 0.2, "Vzz_1e21_V_per_m2": 2.61, "asymmetry": 0, "Vzz_axis": "along c (towards a neighbouring Sc)"}}}, "ground_state": {"method": "r²SCAN", "program": "dft", "energy_above_hull_meV_per_atom": 72, "magnetic_order": "none"}, "notes_on_the_results": {"notes": ["By Löwdin's projections, Ru's d orbitals hold 7.57 electrons, and dxy + dx²−y² − (dxz + dyz)/2 − dz² is +0.05, with z along the axis of Vzz. These counts move charge from anions to cations, so they compare only between sites with like neighbours, and to about 0.03 electron. A positive imbalance makes Vzz more positive, but uneven p orbitals, which aren't counted, often outweigh it."]}, "run_times": {"this_property": ["r²SCAN single point with electric field gradients (8 atoms, 2,916 k-points): 7 s on 16 vCPUs (AMD EPYC).", "r²SCAN single point with electric field gradients (8 atoms, 1,372 k-points): 17 s on 4 vCPUs (AMD EPYC).", "r²SCAN single point (8 atoms, 784 k-points): 17 s on 4 vCPUs (AMD EPYC).", "Together these used 4.1 vCPU-minutes."]}}